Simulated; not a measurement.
{"formula": "HfPd4Pt4", "space_group": "I4/mmm", "property": "Bader charges", "method": {"name": "r²SCAN, with Bader's analysis of the density", "program": "our DFT code", "known_error": "In our tests on over 100 crystals, our DFT code's and VASP's mean charges of an element differed by 0.01 e in the median, and by about 0.3 e at most, in perchlorates, where our DFT code's match a calculation with all the electrons."}, "notes": ["A Bader charge is not an oxidation state: in a salt it's usually smaller, and in an alloy it also counts how the atoms share the space.", "Our own script averages the atoms' charges, and gives any maximum of the density on a bond between two like atoms of a non-metal or metalloid to those atoms.", "Electrons between the atoms, as in an electride, count as an atom's unless the density has a maximum there.", "The values leave out spin–orbit coupling."], "values": {"mean_charges_e": {"Hf": 1.98, "Pd": -0.06, "Pt": -0.44}, "mean_basin_volumes_Å3": {"Hf": 11.3, "Pd": 14.9, "Pt": 17.1}}, "structure": {"cell": {"a": 8.356, "c": 3.999}, "sites": [["Hf", "2a", 0, 0, 0], ["Pd", "8i", 0.3321, 0, 0], ["Pt", "8h", 0.3346, 0.3346, 0]], "relaxed_in": "r²SCAN", "starting_structure": "a calculated one, made by putting other elements into a structure from the Materials Project or the Crystallography Open Database and relaxing it with the learned potential PET-OMat"}, "ground_state": {"method": "r²SCAN", "program": "our DFT code", "energy_above_hull_meV_per_atom": 8, "magnetic_order": "none"}, "run_times": {"this_property": ["Our DFT code, r²SCAN single point with Bader charges (9 atoms, 648 k-points): 30 s on 4 vCPUs (AMD EPYC)."]}}